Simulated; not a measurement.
{"material": "amorphous SiO₂/largely crystalline HfO₂ with an oxide layer of Ca", "family": "dipole layers between amorphous silica and largely crystalline hafnia", "design": {"dopant": "Ca", "codopant": null, "share": 50}, "added_cations_1e14_per_cm2": {"Ca": 7.26}, "method": "Learned potentials made this structure. NEP89 quenched the two films, and PET-MAD relaxed them, and then, with every mass set to 25 u, melted the middle of the stack at 5000 K, held it at 3200 K for 4.5 ps, cooled it to 1400 K in 9 ps and then to 100 K, and relaxed it. r²SCAN at 500 eV (PAW, Γ point, dipole correction) then relaxed it for up to 12 steps, towards 0.12 eV/Å. Atoms tagged 0 stayed where the potentials put them, and those tagged 2 moved as one body. The undoped stacks' and crystalline oxides' values were calculated beforehand in the DFT code, with the same PAW files. A threshold shift is the vacuum step of a blank, which is the same stack with a layer of HfO₂, less this stack's.", "check_against_measurements": "This method missed its check: for six elements, differences between mean shifts were 0.32 V off, where 0.25 was allowed and predicting no change gives 0.44. That supports a large change's direction, and not its size. The other quantities are unchecked. No measured shift was compared for Ca.", "limits": "There is no silicon channel, gate metal or fixed charge, and the layer was put at the interface by hand. The potentials have no explicit long-range electrostatics. PET-MAD's energies favour large dipoles more than r²SCAN's do, so it probably exaggerates differences between layers. The slab's free faces can set its gap. The melt's height is fixed by an assumed volume for each oxide, which the added thickness mostly repeats.", "note": "This is one small glass. Its step scatters from glass to glass by 0.6 to 1.2 V, depending on the layer, so only the mean of many is a prediction. A state's shares are as the DFT code divides it among the atoms, and another division would give other shares.", "zero_of_the_shifts": "The blank only adds HfO₂ to HfO₂, which should shift nothing, yet its vacuum step lies 0.26 ± 0.05 V from that of the stack with no layer, for an unknown cause. So the zero of these shifts is unsure by about that much, and those from the blank were mostly more negative than the measured ones.", "threshold_shift_of_all_cells_V": {"mean": -0.842, "standard_error": 0.079, "cells": 128, "mean_from_the_stack_with_no_layer": -0.578}, "r2SCAN": {"vacuum_step_hafnia_less_silica_eV": -1.261, "slab_gap_eV": 3.952, "highest_filled_state_shares": {"O": 0.92, "Si": 0.08, "Hf": 0.0, "Ca": 0.0}, "lowest_empty_state_shares": {"O": 0.39, "Si": 0.0, "Hf": 0.61, "Ca": 0.0}, "threshold_shift_V": 0.311, "largest_force_left_eV_per_angstrom": 0.12, "dopants": {"Ca": {"effective_coordination_number": 4.55, "oxygen_bond_angstrom": 2.329, "share_of_its_oxygens_on_Si": 0.6, "share_of_its_oxygens_on_Hf": 0.44}}, "Si_O_Si_bridges": 42, "oxygens_on_one_Si": 12, "O_O_bonds": 0}, "structure_from_the_learned_potentials": {"cell_angstrom": [10.5, 10.5, 29.0], "elements": "O O O O Si O O Si O O O Si O O Si O O Si O O O O O O O O O O Si O Si O Si O O Si O Si O O O O Si O Si O O Si O O Si Si Si O O Si O O O O O Si Si O Si Si O Si Si Si O O O O O O O O O O Hf Hf Hf Hf Hf O Hf O O Hf Hf O O O O O O O O Hf O O O Hf Hf O Hf O O Hf Hf O Hf O O Hf O O O O O O Hf O O Hf Hf Hf O O Hf Hf Hf O Hf O O O O O O O O O O Ca O O O Ca Ca Ca Ca O O Ca Ca Ca O O", "tags": "0100001010110000100011001011011001110111011010101010100011111110001101102121212122212111221212222211221212211112222121111221121121112222111112211111111111111111", "positions_angstrom": [[1.927, 1.31, 7.883], [8.638, 7.164, 12.979], [3.949, 4.829, 6.112], [0.362, 1.265, 5.762], [1.901, 1.433, 6.25], [4.692, 8.739, 5.628], [6.332, 6.312, 12.193], [2.369, 4.428, 6.242], [0.863, 2.126, 12.881], [0.579, 6.617, 7.686], [2.398, 6.337, 10.215], [4.764, 6.017, 12.704], [9.398, 4.539, 7.463], [5.057, 4.369, 8.312], [8.849, 8.543, 6.307], [2.846, 0.21, 5.736], [2.298, 8.82, 10.957], [0.757, 1.27, 8.999], [10.086, 7.746, 5.586], [2.122, 8.178, 6.107], [0.174, 9.616, 12.408], [6.641, 10.258, 16.173], [7.41, 8.107, 5.675], [7.438, 3.297, 8.688], [5.604, 3.023, 10.416], [5.612, 6.641, 6.921], [4.554, 7.79, 9.671], [3.919, 7.294, 12.184], [5.364, 5.053, 6.882], [0.45, 6.491, 12.041], [8.18, 0.254, 15.969], [6.166, 9.104, 7.746], [8.04, 3.655, 7.211], [1.688, 4.315, 11.757], [0.09, 5.126, 9.79], [8.816, 8.327, 9.478], [9.86, 1.13, 8.195], [0.728, 9.254, 10.95], [3.287, 2.349, 11.625], [0.968, 2.431, 10.139], [2.357, 2.89, 5.688], [8.115, 9.717, 9.853], [9.938, 6.168, 13.281], [6.804, 4.389, 6.4], [1.671, 2.696, 11.62], [1.598, 4.3, 7.697], [6.874, 8.93, 12.002], [5.981, 8.136, 6.438], [5.309, 1.629, 7.984], [1.528, 5.65, 5.487], [4.708, 3.152, 11.769], [9.491, 1.085, 6.608], [5.805, 2.824, 8.799], [8.904, 10.156, 6.156], [3.611, 9.394, 7.934], [0.962, 7.053, 6.168], [4.432, 4.815, 11.643], [10.274, 8.189, 10.141], [7.876, 7.162, 10.303], [0.775, 10.493, 9.946], [0.154, 6.776, 14.6], [6.935, 10.198, 10.9], [7.474, 7.452, 11.924], [8.875, 8.168, 7.882], [4.966, 9.235, 8.825], [0.256, 5.11, 8.201], [7.41, 0.992, 11.634], [1.154, 5.571, 10.932], [3.306, 9.262, 6.334], [3.283, 7.594, 10.723], [5.509, 10.139, 10.06], [8.444, 2.309, 6.388], [2.556, 6.605, 23.451], [0.757, 2.953, 17.755], [2.552, 1.356, 23.454], [8.511, 0.769, 17.555], [6.054, 9.046, 23.51], [4.463, 8.143, 17.534], [4.301, 1.396, 21.5], [2.542, 0.229, 19.865], [9.554, 5.234, 21.979], [4.304, 2.649, 23.084], [0.805, 7.898, 23.081], [9.538, 4.16, 18.219], [7.803, 7.898, 23.081], [7.812, 5.812, 17.874], [0.756, 6.855, 19.37], [9.289, 9.516, 15.911], [7.803, 1.398, 21.499], [0.804, 2.648, 23.082], [0.866, 1.563, 19.322], [2.554, 9.046, 23.513], [0.896, 0.147, 17.827], [0.805, 4.12, 21.693], [0.8, 1.397, 21.498], [2.554, 3.797, 23.511], [9.552, 6.602, 23.452], [7.801, 6.648, 21.497], [4.124, 0.193, 17.793], [2.478, 4.214, 18.08], [6.052, 6.605, 23.451], [9.554, 3.794, 23.505], [2.55, 5.501, 19.824], [2.556, 10.484, 21.985], [9.662, 9.45, 18.12], [6.054, 1.356, 23.454], [6.054, 5.234, 21.98], [5.945, 8.145, 19.603], [9.564, 8.029, 19.666], [7.73, 7.053, 19.446], [4.143, 1.476, 19.357], [7.803, 9.371, 21.694], [6.054, 10.485, 21.984], [9.554, 9.042, 23.505], [6.054, 3.796, 23.508], [8.016, 1.542, 19.398], [4.302, 6.646, 21.494], [0.735, 5.466, 17.918], [7.79, 8.552, 17.942], [9.669, 2.691, 19.69], [9.282, 4.293, 16.241], [4.304, 4.119, 21.694], [4.303, 7.896, 23.081], [6.122, 0.517, 19.557], [7.524, 3.23, 18.513], [7.804, 2.649, 23.082], [5.894, 9.482, 17.907], [6.062, 4.482, 17.892], [4.304, 9.369, 21.695], [6.003, 5.552, 19.812], [2.51, 9.358, 17.707], [4.288, 6.9, 19.348], [9.555, 10.484, 21.982], [0.808, 9.37, 21.695], [2.554, 5.234, 21.981], [7.803, 4.121, 21.692], [4.195, 5.591, 17.784], [9.532, 5.491, 19.858], [2.521, 2.734, 19.538], [9.579, 0.175, 19.831], [2.449, 8.805, 15.848], [9.554, 1.352, 23.454], [0.803, 6.645, 21.497], [2.518, 7.997, 19.258], [0.498, 8.04, 17.6], [3.383, 6.7, 15.868], [4.592, 3.043, 18.156], [4.527, 5.733, 14.224], [5.439, 2.952, 13.162], [7.747, 3.535, 14.578], [0.646, 8.994, 14.582], [0.554, 3.622, 15.077], [9.37, 0.998, 12.641], [6.214, 4.186, 15.996], [8.512, 1.351, 14.828], [4.395, 3.519, 15.042], [6.002, 5.596, 9.955], [9.305, 6.707, 16.353], [2.537, 4.289, 16.037], [9.486, 4.649, 13.482]]}, "structure_after_r2SCAN": {"cell_angstrom": [10.5, 10.5, 29.0], "elements": "O O O O Si O O Si O O O Si O O Si O O Si O O O O O O O O O O Si O Si O Si O O Si O Si O O O O Si O Si O O Si O O Si Si Si O O Si O O O O O Si Si O Si Si O Si Si Si O O O O O O O O O O Hf Hf Hf Hf Hf O Hf O O Hf Hf O O O O O O O O Hf O O O Hf Hf O Hf O O Hf Hf O Hf O O Hf O O O O O O Hf O O Hf Hf Hf O O Hf Hf Hf O Hf O O O O O O O O O O Ca O O O Ca Ca Ca Ca O O Ca Ca Ca O O", "tags": "0100001010110000100011001011011001110111011010101010100011111110001101102121212122212111221212222211221212211112222121111221121121112222111112211111111111111111", "positions_angstrom": [[1.927, 1.31, 7.883], [8.573, 7.207, 12.956], [3.949, 4.829, 6.112], [0.362, 1.265, 5.762], [1.901, 1.433, 6.25], [4.692, 8.739, 5.628], [6.327, 6.28, 12.115], [2.369, 4.428, 6.242], [0.812, 2.185, 12.816], [0.579, 6.617, 7.686], [2.353, 6.343, 10.117], [4.756, 5.879, 12.532], [9.398, 4.539, 7.463], [5.057, 4.369, 8.312], [8.849, 8.543, 6.307], [2.846, 0.21, 5.736], [2.319, 8.796, 10.934], [0.757, 1.27, 8.999], [10.086, 7.746, 5.586], [2.122, 8.178, 6.107], [0.159, 9.546, 12.362], [6.426, 9.97, 15.801], [7.41, 8.107, 5.675], [7.438, 3.297, 8.688], [5.558, 2.772, 10.256], [5.612, 6.641, 6.921], [4.56, 7.842, 9.671], [3.864, 7.151, 12.11], [5.364, 5.053, 6.882], [0.367, 6.505, 11.951], [7.962, -0.016, 15.64], [6.166, 9.104, 7.746], [8.04, 3.655, 7.211], [1.698, 4.359, 11.727], [0.036, 5.112, 9.78], [8.831, 8.329, 9.469], [9.86, 1.13, 8.195], [0.761, 9.237, 10.917], [3.215, 2.322, 11.532], [0.921, 2.49, 10.08], [2.357, 2.89, 5.688], [8.119, 9.705, 9.852], [9.763, 6.034, 13.063], [6.804, 4.389, 6.4], [1.623, 2.737, 11.554], [1.598, 4.3, 7.697], [6.793, 8.938, 11.931], [5.981, 8.136, 6.438], [5.348, 1.666, 7.675], [1.528, 5.65, 5.487], [4.682, 3.026, 11.599], [9.491, 1.085, 6.608], [5.745, 2.782, 8.634], [8.904, 10.156, 6.156], [3.611, 9.394, 7.934], [0.962, 7.053, 6.168], [4.564, 4.697, 11.411], [10.321, 8.216, 10.051], [7.925, 7.147, 10.298], [0.805, 10.543, 10.001], [-0.008, 6.349, 14.47], [6.917, 10.226, 10.855], [7.409, 7.475, 11.869], [8.875, 8.168, 7.882], [4.966, 9.235, 8.825], [0.256, 5.11, 8.201], [7.429, 1.015, 11.569], [1.135, 5.592, 10.875], [3.306, 9.262, 6.334], [3.287, 7.561, 10.653], [5.509, 10.221, 9.997], [8.444, 2.309, 6.388], [2.383, 6.392, 23.096], [0.601, 2.714, 17.378], [2.379, 1.143, 23.099], [8.266, 0.47, 17.233], [5.88, 8.832, 23.155], [4.302, 7.94, 17.229], [4.128, 1.182, 21.145], [2.372, -0.002, 19.495], [9.381, 5.021, 21.625], [4.131, 2.435, 22.729], [0.632, 7.684, 22.727], [9.374, 3.944, 17.836], [7.63, 7.685, 22.727], [7.61, 5.572, 17.534], [0.559, 6.622, 19.0], [9.059, 9.239, 15.573], [7.63, 1.185, 21.144], [0.631, 2.434, 22.728], [0.68, 1.335, 18.948], [2.381, 8.833, 23.159], [0.708, -0.118, 17.48], [0.632, 3.906, 21.339], [0.627, 1.184, 21.143], [2.381, 3.584, 23.157], [9.379, 6.389, 23.097], [7.628, 6.434, 21.142], [3.96, -0.01, 17.437], [2.33, 3.984, 17.771], [5.879, 6.391, 23.097], [9.381, 3.58, 23.15], [2.402, 5.282, 19.48], [2.383, 10.271, 21.63], [9.476, 9.194, 17.792], [5.88, 1.142, 23.099], [5.88, 5.021, 21.626], [5.786, 7.936, 19.282], [9.379, 7.82, 19.35], [7.554, 6.817, 19.108], [3.964, 1.255, 19.014], [7.63, 9.158, 21.339], [5.881, 10.271, 21.629], [9.381, 8.829, 23.15], [5.881, 3.583, 23.154], [7.84, 1.318, 19.058], [4.128, 6.432, 21.14], [0.597, 5.195, 17.599], [7.605, 8.254, 17.562], [9.496, 2.469, 19.299], [9.054, 4.103, 15.877], [4.13, 3.906, 21.34], [4.13, 7.683, 22.727], [5.94, 0.286, 19.22], [7.331, 2.989, 18.186], [7.631, 2.435, 22.728], [5.733, 9.267, 17.588], [5.892, 4.248, 17.571], [4.131, 9.156, 21.34], [5.835, 5.335, 19.476], [2.372, 9.153, 17.395], [4.121, 6.689, 19.017], [9.382, 10.271, 21.627], [0.634, 9.157, 21.34], [2.381, 5.02, 21.627], [7.63, 3.907, 21.338], [4.053, 5.387, 17.46], [9.34, 5.277, 19.484], [2.333, 2.497, 19.207], [9.406, -0.04, 19.48], [2.31, 8.563, 15.553], [9.381, 1.139, 23.1], [0.63, 6.432, 21.142], [2.323, 7.764, 18.896], [0.248, 7.76, 17.227], [3.243, 6.47, 15.579], [4.395, 2.827, 17.826], [4.468, 5.473, 14.012], [5.44, 2.796, 12.966], [7.561, 3.282, 14.238], [0.463, 8.65, 14.429], [0.442, 3.744, 14.775], [9.405, 0.926, 12.535], [6.061, 3.917, 15.694], [8.32, 1.118, 14.563], [4.235, 3.232, 14.795], [6.546, 5.077, 10.091], [8.772, 6.603, 15.92], [2.435, 4.124, 15.737], [9.162, 4.564, 12.988]]}, "run_times": ["melt and quench of 2 cells with the learned potential PET-MAD, 64 runs (160 atoms): 2,224 to 5,007 s each on 4 vCPUs (AMD EPYC, Intel Xeon).", "r²SCAN relaxation, 128 runs (160 atoms): 94 to 841 s each on 16 vCPUs (AMD EPYC, Intel Xeon).", "HSE06 single point, 4 runs (160 atoms): 440 to 697 s each on 16 vCPUs (AMD EPYC, Intel Xeon)."]}